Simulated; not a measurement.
{"formula": "SrCaAl2Si2N6", "space_group": "P1", "property": "second-order optical susceptibility", "method": {"name": "r²SCAN perturbation theory to third order, for the electrons at low frequency with the ions held", "program": "The DFT code, with our own scripts for the figures over directions", "known_error": "In our tests on 17 crystals with gaps over 1.5 eV in r²SCAN, a main entry was typically 15% from the one measured with infrared light and at worst 3 times it, in NaNO₂, and small entries were far rougher."}, "notes": ["The response has local fields but no excitons, and keeps r²SCAN's own gap, which is about 3.8 eV on its k-mesh, though a mesh can miss the band edges.", "d is half of χ⁽²⁾, in Voigt's notation with x along a, y along b and z normal to both. Symmetry, and Kleinman's at low frequency, gives the entries that aren't listed, and all change sign in the inverted crystal.", "A powder's d is Kurtz and Perry's root mean square over orientations, which ignores phase matching. The largest d is a size, without its sign.", "Miller's ratio is the powder's d over the cube of the mean linear susceptibility.", "The remaining notes are on the crystal's structure and ground state.", "The gap in r²SCAN is typically 20 to 30% too narrow, by our tests."], "values": {"powder_d_pm_per_V": 1.81, "largest_d_with_pump_and_harmonic_polarised_alike_pm_per_V": 3.54, "light_polarised_for_that_d": "at θ = 83° from z and φ = 3° from x", "d_pm_per_V": {"d11": 3.4, "d12": -1.82, "d13": -1.02, "d31": 0.68, "d16": 0.35, "d22": 0.33, "d23": -0.33, "d32": 0.13, "d14": -0.11, "d33": -0.03}, "refractive_indices_for_light_polarised": {"at θ = 30° from z and φ = 80° from x": 2.088, "at θ = 85° from z and φ = 180° from x": 2.114, "at θ = 60° from z and φ = −87° from x": 2.148}, "miller_ratio_pm_per_V": 0.043}, "structure": {"cell": {"a": 5.109, "b": 5.681, "c": 5.717, "alpha": 119.87, "beta": 90.1, "gamma": 90.16}, "sites": [["Sr", "1a", 0, 0, 0], ["Ca", "1a", 0.4976, 0.6258, 0.6131], ["Al", "1a", 0.0228, 0.3047, 0.6474], ["Al", "1a", 0.525, 0.3474, 0.9887], ["Si", "1a", 0.0177, 0.6563, 0.2974], ["Si", "1a", 0.5205, 0.994, 0.3427], ["N", "1a", 0.3559, 0.683, 0.2365], ["N", "1a", 0.3806, 0.23, 0.6487], ["N", "1a", 0.4995, 0.084, 0.0949], ["N", "1a", 0.8534, 0.9676, 0.419], ["N", "1a", 0.8781, 0.4379, 0.9872], ["N", "1a", 0.991, 0.5526, 0.5306]], "relaxed_in": "r²SCAN", "starting_structure": "a calculated one from the Materials Project"}, "ground_state": {"method": "r²SCAN", "program": "dft", "energy_above_hull_meV_per_atom": 12, "magnetic_order": "none"}, "run_times": {"this_property": ["r²SCAN DFPT Raman tensors and χ⁽²⁾ with their ground state (12 atoms, 3×3×3 k-mesh, 80-point k-mesh for the density and further k-points of its own for the field's response): 87 s on 16 vCPUs (Intel Xeon)."]}}